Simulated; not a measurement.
{"material": "amorphous As₂₅Ge₇Sb₆Te₆₂", "nominal_atomic_percent": {"As": 25.0, "Ge": 7.0, "Sb": 6.0, "Te": 62.0}, "how_its_cells_were_made": "A learned potential (a NEP) cooled 6 melts of about 100 atoms (starting temperature 1200 K) at 0.7 K/ps, under 0.3 GPa, and another, PET-MAD, annealed them. VASP, in r²SCAN+rVV10 without spin, then relaxed each glass's atoms and volume at 0 K. The melts were cooled under a load, which was chosen to bring six trial glasses near their measured densities. So fast a quench leaves more disorder than a real glass has, and the composition may really crystallise or unmix.", "cell": "Number 5 of 6. One cell's values scatter about the glass's.", "atoms_in_the_cell": {"As": 24, "Ge": 7, "Sb": 6, "Te": 60}, "structure": {"method": "A learned potential's quench, last relaxed in r²SCAN+rVV10 by our DFT code.", "cubic_cell_side_angstrom": 14.766, "positions_angstrom": {"As": [[1.28, 14.74, 0.79], [9.44, 8.22, 14.47], [2.6, 4.54, 10.04], [11.89, 8.54, 0.14], [7.54, 10.22, 6.63], [14.57, 9.01, 8.53], [6.48, 5.09, 3.94], [10.25, 12.49, 4.4], [5.36, 3.13, 2.85], [5.03, 10.1, 6.93], [13.43, 5.58, 13.12], [4.42, 0.55, 10.22], [4.33, 2.11, 12.16], [8.73, 4.1, 3.39], [0.5, 7.81, 6.47], [6.72, 6.8, 12.58], [1.67, 3.41, 4.69], [12.73, 1.0, 2.81], [12.38, 7.75, 12.65], [9.34, 3.54, 5.74], [4.51, 13.85, 2.24], [6.58, 9.31, 12.56], [12.17, 0.95, 5.34], [9.33, 10.53, 13.54]], "Ge": [[0.51, 7.69, 10.46], [13.32, 9.61, 3.99], [7.03, 9.61, 10.13], [7.71, 6.56, 7.17], [4.29, 12.21, 0.35], [3.48, 4.56, 2.15], [7.72, 13.47, 0.04]], "Sb": [[2.26, 10.61, 3.36], [7.71, 0.99, 11.74], [11.09, 14.2, 8.25], [0.68, 0.57, 10.7], [14.47, 6.03, 2.17], [10.43, 2.34, 14.34]], "Te": [[7.12, 0.69, 7.85], [8.23, 11.15, 1.07], [8.47, 13.17, 8.94], [4.21, 8.66, 3.92], [12.59, 12.5, 9.98], [6.04, 7.48, 8.94], [11.86, 11.14, 14.1], [0.31, 13.01, 8.33], [14.38, 1.01, 6.77], [0.27, 10.92, 5.43], [8.6, 1.01, 5.49], [10.95, 10.28, 3.11], [9.31, 6.78, 12.28], [1.73, 12.36, 14.51], [4.02, 5.68, 14.67], [2.9, 6.97, 11.2], [14.05, 5.39, 10.5], [2.87, 13.99, 7.0], [1.78, 2.61, 12.54], [2.62, 5.97, 4.2], [1.73, 10.65, 9.16], [4.01, 9.72, 12.63], [5.49, 11.54, 9.18], [7.76, 8.1, 5.06], [2.99, 5.32, 7.53], [0.21, 5.31, 7.33], [9.63, 10.17, 10.09], [4.3, 9.59, 0.71], [9.26, 2.47, 9.87], [3.95, 2.03, 4.76], [5.78, 13.14, 13.07], [12.87, 7.47, 5.43], [4.15, 12.06, 5.33], [13.19, 2.09, 9.21], [10.07, 6.14, 8.25], [1.2, 3.24, 2.08], [6.24, 4.47, 6.49], [9.79, 14.39, 13.29], [10.05, 6.36, 3.18], [11.55, 11.89, 6.59], [10.21, 0.96, 2.33], [14.26, 9.48, 12.08], [7.63, 12.08, 4.79], [13.34, 1.52, 14.44], [5.12, 4.05, 10.56], [2.7, 1.75, 8.67], [7.47, 2.87, 13.74], [2.97, 13.44, 11.26], [6.71, 6.49, 0.44], [13.41, 13.24, 2.6], [7.0, 14.61, 2.28], [0.88, 6.33, 14.31], [11.95, 3.53, 5.32], [11.76, 5.38, 1.1], [10.76, 8.8, 7.86], [13.35, 14.22, 12.55], [14.75, 9.07, 1.88], [3.7, 0.89, 0.55], [1.1, 14.19, 3.4], [11.33, 3.15, 11.62]]}}, "density": {"method": "The volume that VASP's r²SCAN+rVV10 gave after the learned potential's quench.", "known_error": "It was about 4% under the measured density in 32 chalcogenide glasses and films.", "g_per_cm3": 5.51}, "thermal_conductivity": {"method": "Calculated by the harmonic theory of Allen and Feldman, in r²SCAN+rVV10 without spin, by our plane-wave PAW DFT code. That relaxed the cell's atoms again at its volume, to 0.003 eV/Å, and found its force constants by perturbation theory, at 300 eV and Γ. They were interpolated to 4×4×4 wavevectors. The long-ranged forces of the Born charges are left out in this cell, where the filled and empty levels at that k-point, which may be a defect's, lie within 0.5 eV, and the levels there are smeared by 0.05 eV. A mode's diffusivity sums its couplings to the others by the heat flux, and we gave that sum's delta function a Gaussian's standard deviation of 0.29 meV, which is four spacings of the lower half of the modes. The modes have Bose–Einstein statistics, and the structure is frozen at every temperature. Anharmonicity, the long free paths of sound waves, any electrons' heat and a film's interfaces are left out.", "known_error": "It usually reads low, and it failed its check on changes. For about 35 chalcogenide glasses and films at room temperature, it gave a median of about 0.75 of the measured value, and 0.6 to 1.15 for eight in ten. Most bulk selenides read about 0.7, as did Ge₂Sb₂Te₅, the best-measured film, while one laboratory's films and two Te-rich glasses mostly read high. It followed the changes among bulk Ge–Ga–Se glasses, but among like tellurides it did worse than assuming none. Other temperatures are unchecked, and many such glasses soften or crystallise below 600 K.", "at_300_k_w_per_m_k": 0.136, "along_x_y_and_z_at_300_k_w_per_m_k": [0.142, 0.118, 0.148], "by_temperature_w_per_m_k": {"100 K": 0.128, "150 K": 0.133, "200 K": 0.135, "250 K": 0.135, "300 K": 0.136, "400 K": 0.136, "500 K": 0.137, "600 K": 0.137}}, "run_times": ["r²SCAN+rVV10 relaxation, perturbation theory and Allen–Feldman sums in our DFT code (97 atoms): 1,183 s on 16 vCPUs (AMD EPYC)."]}